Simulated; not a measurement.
{"formula": "Cs6Cl5F", "space_group": "C2/m", "property": "spin–orbit splittings at the band edges", "method": {"name": "r²SCAN with spin–orbit coupling", "program": "dft", "known_error": "In our tests on 11 semiconductors with no atom heavier than tellurium, r²SCAN's split-off energies were typically 5% under the measured ones (in Carrier and Wei, arXiv:cond-mat/0403409), while its gaps are usually too narrow, and its spin splittings have had only one test against measurement (Sakano et al., arXiv:1205.3005)."}, "notes": ["The bands, and so the gap, were made self-consistent with spin–orbit coupling, with no atom moved.", "The crystal has an inversion, which with time reversal keeps every level twofold, so no band's spins are split.", "Coordinates of k are in the reciprocal axes of the conventional cell.", "The remaining notes are on the crystal's structure and ground state.", "The gap of a halide in r²SCAN+rVV10 is typically 25 to 35% too narrow, by our tests."], "caution": "Some of these results are doubtful; see the notes after them.", "structure": {"cell": {"a": 8.288, "b": 14.347, "c": 8.253, "beta": 109.76}, "sites": [["Cs", "4i", 0.2763, 0, 0.7367], ["Cs", "8j", 0.2303, 0.3465, 0.7332], ["Cl", "2a", 0, 0, 0], ["Cl", "4g", 0, 0.3233, 0], ["Cl", "4h", 0, 0.1639, 0.5], ["F", "2d", 0, 0.5, 0.5]], "relaxed_in": "r²SCAN+rVV10", "starting_structure": "a calculated one from the Alexandria database"}, "values": {"r²SCAN_gap_without_the_coupling_eV": 5.57, "r²SCAN_gap_with_the_coupling_eV": 5.54, "valence_top_at": "near k = (0.67, 0, −0.33)", "conduction_bottom_at": "Γ", "valence_spin_splitting_meV": 0, "valence_spin_splitting_coefficient_α_eV_Å": 0, "conduction_spin_splitting_meV": 0, "conduction_spin_splitting_coefficient_α_eV_Å": 0}, "ground_state": {"method": "r²SCAN+rVV10", "program": "dft", "energy_above_hull_meV_per_atom": 54, "magnetic_order": "none"}, "notes_on_the_results": {"notes": ["Without the coupling, the valence edge at Γ has three levels within 64 meV. With it, the second pair of levels there lies 30 meV lower than the first, and the third 106 meV lower. The closest fit to one threefold level has a split-off energy of 77 meV. That doesn't count as a value, since without the coupling another level lies only 15 meV beyond them, and may be among those pairs.", "Without the coupling, the conduction edge isn't a threefold level that lies clear of the other bands, so it gets no split-off energy."]}, "run_times": {"this_property": ["r²SCAN single point, 2 runs (12 atoms): 13 s (3×3×3 k-mesh) and 31 s (100 k-points) on 4 vCPUs (Intel Xeon).", "r²SCAN single point with band energies, 2 runs (12 atoms, 3×3×3 k-mesh): 15 s (bands at 48 k-points) and 43 s (bands at 75 k-points) on 16 vCPUs (Intel Xeon).", "r²SCAN+SOC single point with band energies (12 atoms, 3×3×3 k-mesh, with a search for the band edges over many further k-points): 13 s on 16 vCPUs (Intel Xeon).", "Together these used 22 vCPU-minutes."]}}